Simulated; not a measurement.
{"formula": "Sr3Ag9Ga2", "space_group": "Immm", "property": "optical response and colour of a metal", "method": {"name": "r²SCAN", "program": "dft", "known_error": "In our tests on 21 metals, its reflectance near 633 nm missed the measured one by 4 percentage points in the median, but by 19 to 28 in copper, TiN and AuAl₂, and in an earlier test by 38 in VN."}, "notes": ["The spectrum is that of independent particles, without local fields or spin–orbit coupling. The free electrons' damping isn't calculated, but taken as 0.1 eV. The transitions between bands are smeared by 0.1 eV, and their lifetimes, which would smooth peaks and dips, are left out.", "A reflectance is a flat surface's at normal incidence, and the colour is that of its mirror reflection in daylight. They and ε are means over polarisations. The film is free-standing and has that mean ε, and the sunlight is AM1.5G. The sphere is far smaller than the wavelength, and a value for a range is a mean over photon energy.", "r²SCAN puts the filled d bands of Ag too high, so any transitions from them begin too low, in a true metal by some tenths of an eV.", "The lowest plasmon is taken as the first energy at which ε₁ rises through zero with an ε₂ under 2, or under 5 if that zero is sharp. The strongest peak of energy loss can lie far higher. Over 8 eV ε₁ often grazes zero, so the plasmon can be many eV wide, and another zero could have counted. Its energy hasn't been tested against measurement."], "values": {"unscreened_plasma_energy_of_free_electrons_eV": 4.22, "least_unscreened_plasma_energy_over_polarisations_eV": 3.52, "polarisation_of_plasmon_and_onset": "along a", "lowest_plasmon_eV": 8.22, "interband_onset_eV": null, "reflectance_percent": {"450 nm": 70, "550 nm": 73, "633 nm": 74, "650 nm": 74}, "permittivity_at_633_nm": {"ε1": -15, "ε2": 13}, "interband_ε2": {"0.5 eV": 91, "0.75 eV": 67, "1 eV": 45, "1.25 eV": 26, "1.5 eV": 20, "2 eV": 12, "3 eV": 4.1, "5 eV": 4.0}, "plasmonic_quality_−ε1/ε2_at_633_nm": 1.1, "colour_CIELAB": {"L*": 88, "a*": -1, "b*": 2, "C*": 3}, "sunlight_absorbed_by_an_opaque_piece_percent": 26, "daylight_through_a_10_nm_film_percent": 34, "width_of_hyperbolic_range_eV": 0.0, "absorption_of_a_small_sphere_in_water_um2_per_um3": {"400 to 700 nm": 26, "700 to 1350 nm": 4.1}, "mean_interband_ε2_from_800_to_2500_nm": 47}, "structure": {"cell": {"a": 4.668, "b": 10.12, "c": 13.288}, "sites": [["Sr", "2a", 0, 0, 0], ["Sr", "4i", 0, 0, 0.3101], ["Ag", "2d", 0.5, 0, 0.5], ["Ag", "8l", 0, 0.2788, 0.1202], ["Ag", "8l", 0, 0.3582, 0.3279], ["Ga", "4h", 0, 0.2201, 0.5]], "relaxed_in": "r²SCAN", "starting_structure": "a calculated one from the Alexandria database"}, "ground_state": {"method": "r²SCAN", "program": "dft", "energy_above_hull_meV_per_atom": 74, "magnetic_order": "none"}, "notes_on_the_results": {"notes": ["The free electrons' plasma energy is 4.22 eV (5.1 along a, 3.5 along b and 3.9 along c). The plasmon is given for light polarised along a, where the crystal conducts best. That polarisation's ε₁ first rises through zero at 4.41 eV, but with an ε₂ of 2.8 that is too damped to count as a plasmon. With such a loss a zero counts only if its width is under a fifth of its energy, and this one's width is 3.55 eV. The lowest zero that is sharp, or has little loss, is the plasmon at 8.22 eV.", "Up to 8 eV, the mean ε₂ of the transitions between bands has a local peak of 4.1 at 5.6 eV. For light polarised along a, the ε₂ of the transitions between bands is already over 1 at 0.3 eV, the lowest energy that is looked at, so no onset is given. A clear window, in which it stays under 1 just above the plasmon, is looked for only where the plasmon lies under 5 eV.", "At 633 nm, by axis, ε is −16 + 14i along a, −11 + 15i along b and −18 + 10i along c. Depending on the polarisation, it reflects 74% along a, 66% along b and 80% along c, a contrast of 14 points.", "Between 0.5 and 5 eV, a small sphere of it in water absorbs with its most prominent peak at 3.52 eV, where its cross-section for each volume is 152 μm² per μm³ and ε is −3.3 + 2.1i for the polarisation that absorbs most. The sphere's plasmon needs ε₁ near −3.5 and a small ε₂.", "From 7.23 eV to 8 eV, the highest that is looked at, ε₁ is negative for one polarisation and positive for another, and that is the widest of several such stretches. But to count as hyperbolic it has to be larger in size than ε₂ in both, and no such range is 0.05 eV wide. Within that stretch it comes nearest at 7.60 eV, where ε is −0.38 + 2.0i along a, 0.22 + 2.2i along b and −0.28 + 1.7i along c."]}, "run_times": {"this_property": ["r²SCAN single point with independent-particle optics (14 atoms, 288 k-points, 144-point k-mesh for the optics, 220 bands, k·p interpolation between the k-points): 60 s on 16 vCPUs (AMD EPYC)."]}}